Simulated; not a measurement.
{"formula": "BaPt(AsO4)2", "space_group": "P-3", "property": "effective masses", "method": {"name": "r²SCAN without spin–orbit coupling or phonons, as the bare bands' conductivity masses, averaged over each edge's carriers at 300 K", "program": "The DFT code and BoltzTraP2 26.3.1"}, "notes": ["A carrier's mass is the harmonic mean over directions.", "The distance to the next band is the least at one k-point, among the states within 0.1 eV of the edge.", "Coordinates of k are in the reciprocal axes of the conventional cell.", "The remaining notes are on the crystal's structure and ground state.", "In our tests on compounds of Rh, Ir, Pd, Pt or Au with oxygen or a halogen, the gap in r²SCAN was typically 30 to 50% narrower than HSE06's, which may itself be too wide."], "caution": "Some of these results are doubtful; see the notes after them.", "values": {"electron_mass_mₑ": 3.5, "electron_masses_by_direction_mₑ": {"in the ab plane": 3.4, "along c": 3.6}, "electron_density_of_states_mass_mₑ": 9.0, "effective_density_of_conduction_states_at_300_K_per_cm3": 6.8e+20, "conduction_bottom_at": "near k = (0.21, 0.15, 0.41)", "distance_to_the_next_conduction_band_eV": 0.04, "hole_mass_mₑ": 5.7, "hole_masses_by_direction_mₑ": {"in the ab plane": 9.0, "along c": 3.3}, "hole_density_of_states_mass_mₑ": 13, "effective_density_of_valence_states_at_300_K_per_cm3": 1.2e+21, "valence_top_at": "near k = (0.47, −0.37, 0.46)", "distance_to_the_next_valence_band_eV": 0.15}, "structure": {"cell": {"a": 4.941, "c": 7.956}, "sites": [["Ba", "1a", 0, 0, 0], ["Pt", "1b", 0, 0, 0.5], ["As", "2d", "1/3", "2/3", 0.2858], ["O", "2d", "1/3", "2/3", 0.0766], ["O", "6g", 0.0133, 0.3212, 0.3432]], "relaxed_in": "r²SCAN", "starting_structure": "a calculated one from the Alexandria database"}, "ground_state": {"method": "r²SCAN", "program": "dft", "energy_above_hull_meV_per_atom": 26, "magnetic_order": "none"}, "notes_on_the_results": {"on_the_method": {"known_error": "We have no test on bands as narrow as its electrons' and holes', whose masses depend strongly on the functional, and whose real carriers often hop as small polarons."}}, "run_times": {"this_property": ["r²SCAN single point with band energies, 2 runs (12 atoms, 75 k-points): 7 s (bands at 2 k-points) and 13 s (bands at 68 k-points) on 4 vCPUs (AMD EPYC).", "r²SCAN single point with band energies, 3 runs (12 atoms, 75 k-points): from 8 s to 10 s (both of those: bands at 320 k-points) on 16 vCPUs (AMD EPYC), summing to 27 s.", "BoltzTraP2, band interpolation and Boltzmann transport (12 atoms, 5 bands, 320 irreducible k-points): 5 s on 4 vCPUs (AMD EPYC).", "Together these used 8.9 vCPU-minutes."]}}